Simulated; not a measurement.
{"formula": "Sr4Zn3F14", "space_group": "P-62m", "property": "Pockels effect", "method": {"name": "r²SCAN perturbation theory for χ⁽²⁾, the Raman tensors, the Born charges and the vibrations at Γ, in a clamped cell at 0 K and at low optical frequency", "program": "The DFT code, with our own scripts for combining those by Veithen, Gonze and Ghosez's formula", "known_error": "In our tests on ten bulk crystals with gaps over 1.5 eV in r²SCAN, a main entry was typically 16% from the measured one and 0.6 to 1.3 times it, but three or four times off against films of AlN and GaN, and other entries were rougher."}, "notes": ["r is in Voigt's notation, with x along a and z along c. Symmetry gives the entries that aren't listed, and all change sign in the inverted crystal.", "Each largest value is over all polarisations of the light and directions of the field. The field's sense, which isn't given, is the one that makes r positive, and its parts' signs follow that.", "A field E changes the refractive index n by −n³rE/2.", "The remaining notes are on the crystal's structure and ground state.", "The gap of a halide in r²SCAN is typically 25 to 35% too narrow, by our tests."], "values": {"largest_r_pm_per_V": 0.41, "largest_n3r_pm_per_V": 1.48, "largest_n3r_over_the_permittivity_along_the_field_pm_per_V": 0.12, "of_the_largest_r": {"light_polarised": "along a", "field": "along a", "electrons_part_pm_per_V": -0.04, "ions_part_pm_per_V": 0.45, "clamped_permittivity_along_the_field": 11.9, "vibrations_that_give_most": [{"frequency_cm-1": 105, "part_pm_per_V": 0.38, "kinetic_energy": "47% on Zn, 38% on F and 15% on Sr"}, {"frequency_cm-1": 288, "part_pm_per_V": -0.21, "kinetic_energy": "89% on F"}, {"frequency_cm-1": 197, "part_pm_per_V": 0.17, "kinetic_energy": "82% on F and 11% on Sr"}]}, "r_pm_per_V": {"r11": -0.41}, "electrons_parts_pm_per_V": {"r11": 0.04}, "ions_parts_pm_per_V": {"r11": -0.45}, "refractive_indices_for_light_polarised": {"across c": 1.528, "along c": 1.523}}, "structure": {"cell": {"a": 6.763, "c": 7.115}, "sites": [["Sr", "2c", "1/3", "2/3", 0], ["Sr", "2e", 0, 0, 0.2382], ["Zn", "3g", 0.4582, 0, 0.5], ["F", "2d", "1/3", "2/3", 0.5], ["F", "3f", 0.7333, 0, 0], ["F", "3g", 0.7586, 0, 0.5], ["F", "6i", 0.3903, 0, 0.2325]], "relaxed_in": "r²SCAN", "starting_structure": "a measured one from the Crystallography Open Database"}, "ground_state": {"method": "r²SCAN", "program": "dft", "energy_above_hull_meV_per_atom": 6, "magnetic_order": "none"}, "notes_on_the_results": {"notes": ["The electrons' response keeps r²SCAN's own gap, which is about 5.7 eV on its k-mesh, though a mesh can miss the band edges. The cell is clamped, as above its acoustic resonances, so the part that a piezoelectric strain adds is left out.", "The product n³r is largest for about the same light and field as r.", "The ratio of n³r to the clamped permittivity along the field is largest for about the same light and field as r.", "The remaining notes are on the crystal's structure and ground state.", "The crystal's relaxation began in space group Cm with 21 atoms in the primitive cell, and ended within 0.03 Å of the higher symmetry of space group P-62m."]}, "run_times": {"this_property": ["r²SCAN DFPT Raman tensors and χ⁽²⁾ with their ground state (21 atoms, 3×3×3 k-mesh, further k-points of its own for the field's response): 88 s on 16 vCPUs (AMD EPYC).", "r²SCAN DFPT Γ-point phonons, permittivity and Born charges with their ground state (21 atoms, 36 k-points, further k-points of its own for the field's response): 69 s on 16 vCPUs (AMD EPYC).", "Together these used 42 vCPU-minutes."]}}